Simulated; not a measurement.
{"formula": "VNi2Cu", "space_group": "P4/mmm", "property": "a calculation that gave no result", "of": {"calculation": "the spins' linear response", "settings": {"transition": "Curie", "functional": "r2SCAN"}}, "method": {"name": "the spins' linear response, for the crystal as relaxed in r²SCAN", "program": "dft"}, "caution": "The crystal's structure or ground state is in some doubt; see the notes after the results.", "structure": {"cell": {"a": 2.538, "c": 6.993}, "sites": [["V", "1a", 0, 0, 0], ["Ni", "2h", 0.5, 0.5, 0.2515], ["Cu", "1b", 0, 0, 0.5]], "relaxed_in": "r²SCAN", "starting_structure": "a calculated one from the Alexandria database"}, "ground_state": {"method": "r²SCAN", "program": "dft", "energy_above_hull_meV_per_atom": 90, "magnetic_order": "ferromagnetic", "kind_of_order_is_decided_in_this_method": false}, "notes_on_the_results": {"notes": ["The calculation in r²SCAN gave no ordering temperature. In this calculation the moments die, so there is nothing to couple.", "The remaining notes are on the crystal's structure and ground state.", "The magnetic order is undecided, since the lowest states are too close to rank with confidence. DFT often gives a metal weak moments that the real one lacks, so this one's may not be real."]}, "run_times": {"this_calculation": ["r²SCAN single point (4 atoms, 324 k-points, spin-polarised, light settings): 7 s on 4 vCPUs (Intel Xeon)."]}}